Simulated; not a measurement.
{"formula": "Fe2CoB2", "space_group": "P4/mbm", "property": "Bader charges", "method": {"name": "r²SCAN, with Bader's analysis of the density", "program": "our DFT code", "known_error": "In our tests on over 100 crystals, our DFT code's and VASP's mean charges of an element differed by 0.01 e in the median, and by about 0.3 e at most, in perchlorates, where our DFT code's match a calculation with all the electrons."}, "notes": ["A Bader charge is not an oxidation state: in a salt it's usually smaller, and in an alloy it also counts how the atoms share the space.", "Our own script averages the atoms' charges, and gives any maximum of the density on a bond between two like atoms of a non-metal or metalloid to those atoms.", "Electrons between the atoms, as in an electride, count as an atom's unless the density has a maximum there.", "The remaining notes are on the crystal's structure and ground state.", "r²SCAN puts the magnetic metals Cr, Fe and Co too low in energy beside many of their compounds, so one that has been made can seem unstable, most of all where that element is among its competing phases.", "r²SCAN can give a metal moments that are too large, or that the real one lacks, and can choose the wrong order."], "structure": {"cell": {"a": 5.461, "c": 2.908}, "sites": [["Fe", "4g", 0.1742, 0.6742, 0], ["Co", "2b", 0, 0, 0.5], ["B", "4h", 0.3833, 0.8833, 0.5]], "relaxed_in": "r²SCAN", "starting_structure": "a calculated one from the Alexandria database"}, "values": {"mean_charges_e": {"Fe": 0.57, "Co": 0.08, "B": -0.6}, "mean_basin_volumes_Å3": {"Fe": 8.9, "Co": 9.9, "B": 7.8}}, "ground_state": {"method": "r²SCAN", "program": "our DFT code", "energy_above_hull_meV_per_atom": 27, "magnetic_order": "ferromagnetic"}, "run_times": {"this_property": ["Our DFT code, r²SCAN single point with Bader charges (10 atoms, 980 k-points, spin-polarised): 78 s on 4 vCPUs (AMD EPYC)."]}}